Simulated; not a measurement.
{"material": "amorphous Si₂₈Ge₂₀Sb₁₈Se₃₄", "family": "selector and phase-change alloys", "design": {"base": "Se", "second": "Sb", "second_percent": 18, "third": "Ge", "third_percent": 20, "fourth": "Si", "fourth_percent": 28}, "nominal_atomic_percent": {"Ge": 20.0, "Sb": 18.0, "Se": 34.0, "Si": 28.0}, "method": "One cell of this glass, which learned potentials quenched from the melt and DFT then relaxed. One cell's values scatter about the glass's. The melts were cooled under a load, which was chosen to bring six trial glasses near their measured densities. So fast a quench leaves more disorder than a real glass has, and the composition may really crystallise or unmix. VASP then calculated the cells in r²SCAN+rVV10 at one k-point, without spin. A cell counts as relaxed if no force is over 0.15 eV/Å. A learned potential proposes how the ions follow a strain or a field, and directions in which it slides are pinned. That can leave one cell's modulus a fifth too high. The moduli are Voigt's averages, an upper bound. Neighbours are counted within 0.4 Å of the sum of their covalent radii but not across four-membered rings, and their means are over the atoms. The mean bond length averages each kind of bond's median. The formation energy is from the elements' crystals and molecules, whose runs had their own cutoff and k-meshes, with no correction. The electrons' responses are plain r²SCAN's. The spectrum is of independent electrons on a finer mesh, with the empty bands raised by HSE06's shift. Tauc's line is fitted where α is 100,000 to 400,000 per cm. The index is at 1550 nm, from that spectrum alone. The index leaves out the defects' absorption, below the Tauc gap or under 0.25 eV in r²SCAN. A nearly gapless cell's index can be a fifth from the others'.", "check_against_measurements": {"summary": "Against measurements on chalcogenide films and glasses, this method's mean error, and its root-mean-square error in a change, were: density 3% low and 4% (32 cases, and 1 with no value); Young's modulus 14% low and 20% (32 cases); index 7% high and 11% (18 cases); dielectric constant κ 4% high and 24% (8 cases, and 2 with no value); Tauc gap 22% low and 29% (27 cases). Over amorphous materials of all sorts, they were 1% high and 2% for 50 bond lengths, and 1% high and 13% for 53 coordination numbers. Between like materials the Tauc gap did no better than predicting no change. There were too few cases to judge dielectric constant κ. No formation energy or thermal conductivity was compared.", "properties": {"density": {"bar": "met", "least_change_taken_as_resolved": "10%"}, "Young's modulus": {"bar": "missed, with an error in a change of 20%, against a bar of 13% and 44% for predicting no change", "least_change_taken_as_resolved": "22%"}, "refractive index": {"bar": "missed, with an error in a change of 11%, against a bar of 3.5% and 22% for predicting no change", "least_change_taken_as_resolved": "13%"}, "mean bond length": {"bar": "missed, with an error in a change of 2.7% among films, against a bar of 2% and 22% for predicting no change", "least_change_taken_as_resolved": "4%"}, "mean coordination number": {"bar": "missed, with an error in a change of 13% (15% among films), against a bar of 10% and 69% for predicting no change", "least_change_taken_as_resolved": "17%"}}, "failed": {"Tauc gap, between like materials": "an error in a change of 29%, against a bar of 9% and 24% for predicting no change"}}, "atoms_in_the_cell": {"Ge": 20, "Sb": 18, "Se": 34, "Si": 28}, "density_g_per_cm3": 4.313, "youngs_modulus_gpa": 37.44, "mean_coordination": 3.18, "mean_bond_length_angstrom": 2.483, "formation_energy_ev_per_atom": -0.069, "refractive_index": 3.789, "tauc_gap_ev": 0.773, "bulk_modulus_gpa": 26.438, "shear_modulus_gpa": 14.81, "hse06_gap_between_levels_at_gamma_ev": 0.566, "failures": ["It gave no response to a field. Its gap in r²SCAN is under 0.25 eV, which is too narrow for a finite field."], "structure_from_the_learned_potential": {"cubic_cell_side_angstrom": 13.963, "positions_angstrom": {"Ge": [[6.54, 10.326, 2.594], [8.644, 3.296, 9.726], [5.759, 6.943, 9.797], [10.283, 4.55, 6.45], [12.481, 9.665, 9.784], [10.683, 9.167, 13.33], [6.368, 0.957, 13.659], [0.903, 2.737, 8.025], [11.558, 4.016, 4.295], [5.511, 4.679, 8.89], [3.883, 8.158, 13.837], [7.302, 13.746, 6.515], [6.937, 1.798, 5.105], [8.157, 2.6, 13.376], [6.813, 13.946, 1.842], [6.259, 11.4, 6.348], [1.044, 5.014, 2.63], [8.001, 4.764, 7.845], [11.437, 0.389, 0.714], [7.252, 7.012, 0.908]], "Sb": [[3.893, 1.898, 13.651], [6.934, 6.342, 12.174], [4.978, 2.845, 10.666], [5.901, 7.678, 5.499], [12.745, 2.785, 1.145], [4.791, 11.654, 4.049], [7.858, 9.68, 4.833], [9.527, 12.253, 3.849], [12.155, 6.133, 7.573], [4.263, 4.292, 1.321], [0.687, 5.1, 6.392], [9.788, 13.717, 7.597], [7.624, 7.463, 7.993], [10.803, 8.743, 7.925], [9.64, 7.986, 1.677], [8.273, 11.828, 1.254], [4.193, 5.652, 12.721], [13.206, 1.898, 3.886]], "Se": [[0.7, 8.725, 6.631], [1.484, 3.2, 4.309], [6.15, 0.478, 8.584], [4.66, 1.738, 4.29], [11.985, 11.916, 10.406], [2.936, 0.142, 1.446], [9.279, 6.406, 4.417], [2.839, 6.245, 4.053], [2.271, 12.908, 10.065], [3.114, 1.808, 7.654], [10.903, 6.448, 11.287], [11.533, 11.222, 0.302], [0.926, 2.598, 10.506], [1.312, 11.103, 13.465], [13.127, 5.88, 4.185], [1.988, 5.768, 9.295], [0.658, 5.413, 12.848], [0.128, 8.584, 1.667], [11.681, 1.683, 11.424], [6.569, 13.049, 12.18], [4.554, 4.625, 6.677], [13.826, 12.216, 2.789], [4.699, 9.722, 12.212], [10.269, 0.714, 3.028], [11.184, 6.065, 0.917], [13.79, 0.64, 7.607], [8.911, 11.249, 8.451], [2.813, 10.002, 3.745], [8.966, 9.815, 11.746], [4.413, 9.994, 8.588], [11.934, 9.134, 4.082], [11.231, 2.489, 7.593], [2.399, 12.154, 6.618], [12.557, 11.882, 6.177]], "Si": [[8.458, 3.471, 1.635], [4.056, 8.075, 3.612], [4.075, 8.581, 10.348], [8.1, 1.606, 2.988], [1.936, 13.89, 8.005], [13.632, 10.749, 1.044], [8.248, 0.916, 9.381], [1.568, 8.85, 13.857], [2.42, 11.128, 8.653], [9.706, 11.644, 10.575], [6.74, 4.996, 2.074], [10.691, 4.157, 2.047], [7.231, 3.821, 11.565], [7.143, 5.694, 4.321], [0.421, 4.761, 10.676], [8.651, 13.631, 11.362], [0.544, 7.617, 12.176], [12.019, 11.424, 3.991], [12.177, 5.145, 9.931], [10.985, 3.146, 9.779], [4.67, 13.939, 2.858], [9.9, 1.058, 12.813], [12.272, 8.248, 11.733], [12.562, 9.598, 6.23], [6.687, 4.065, 5.96], [1.815, 7.871, 10.199], [5.432, 8.399, 1.696], [0.758, 9.464, 8.826]]}}, "structure_relaxed_by_dft": {"cubic_cell_side_angstrom": 13.993, "positions_angstrom": {"Ge": [[6.608, 10.394, 2.579], [8.708, 3.287, 9.769], [5.631, 6.987, 9.886], [10.21, 4.496, 6.416], [12.479, 9.674, 9.754], [10.744, 9.172, 13.313], [6.418, 0.989, 13.733], [0.914, 2.749, 7.935], [11.626, 3.993, 4.354], [5.459, 4.672, 9.006], [3.888, 8.162, 13.848], [7.25, 13.741, 6.532], [6.971, 1.818, 5.156], [8.255, 2.604, 13.448], [6.862, 0.006, 1.913], [6.262, 11.369, 6.398], [1.051, 4.88, 2.588], [7.79, 4.767, 8.023], [11.512, 0.391, 0.779], [7.257, 7.048, 0.871]], "Sb": [[3.926, 1.939, 13.605], [6.857, 6.298, 12.238], [5.025, 2.773, 10.835], [5.991, 7.695, 5.503], [12.776, 2.833, 1.117], [4.887, 11.708, 4.073], [7.906, 9.739, 4.856], [9.57, 12.293, 3.886], [12.104, 6.081, 7.528], [4.26, 4.267, 1.317], [0.746, 5.217, 6.366], [9.741, 13.696, 7.614], [7.536, 7.514, 8.071], [10.835, 8.697, 7.88], [9.631, 8.053, 1.598], [8.367, 11.921, 1.279], [4.123, 5.623, 12.741], [13.277, 1.888, 3.854]], "Se": [[0.694, 8.678, 6.65], [1.514, 3.171, 4.357], [6.145, 0.497, 8.608], [4.705, 1.831, 4.258], [11.979, 11.937, 10.398], [2.98, 0.095, 1.468], [9.293, 6.347, 4.279], [2.902, 6.277, 3.967], [2.267, 12.918, 10.007], [3.139, 1.793, 7.607], [10.903, 6.446, 11.273], [11.603, 11.183, 0.342], [0.916, 2.634, 10.42], [1.316, 11.099, 13.5], [13.225, 5.849, 4.166], [2.001, 5.842, 9.308], [0.576, 5.423, 12.833], [0.194, 8.567, 1.711], [11.759, 1.689, 11.463], [6.637, 13.069, 12.278], [4.514, 4.684, 6.747], [13.906, 12.192, 2.828], [4.571, 9.886, 12.279], [10.303, 0.745, 3.104], [11.27, 6.129, 0.976], [13.81, 0.643, 7.572], [8.816, 11.296, 8.544], [2.899, 10.039, 3.768], [8.953, 9.885, 11.857], [4.388, 9.987, 8.599], [11.948, 9.125, 4.042], [11.284, 2.482, 7.577], [2.372, 12.172, 6.555], [12.537, 11.842, 6.193]], "Si": [[8.524, 3.513, 1.663], [4.113, 8.107, 3.591], [4.015, 8.677, 10.444], [8.146, 1.659, 3.042], [1.938, 13.923, 7.947], [13.701, 10.723, 1.086], [8.248, 0.906, 9.419], [1.576, 8.852, 13.894], [2.404, 11.147, 8.591], [9.703, 11.683, 10.633], [6.739, 4.993, 2.022], [10.749, 4.229, 2.111], [7.283, 3.771, 11.623], [7.149, 5.673, 4.297], [0.41, 4.793, 10.643], [8.693, 13.686, 11.426], [0.514, 7.642, 12.199], [12.053, 11.423, 3.972], [12.196, 5.152, 9.905], [11.048, 3.119, 9.785], [4.679, 0.013, 2.883], [9.981, 1.062, 12.86], [12.282, 8.249, 11.699], [12.587, 9.566, 6.19], [6.678, 4.095, 6.006], [1.788, 7.927, 10.238], [5.477, 8.495, 1.654], [0.74, 9.49, 8.818]]}}, "run_times": ["melt and quench on a learned NEP in LAMMPS, and an anneal on PET-MAD-S 1.6, 6 runs (100 atoms): 1,202 to 1,480 s each on 4 vCPUs (AMD EPYC).", "r²SCAN+rVV10 relaxation in VASP, 6 runs (100 atoms): 449 to 968 s each on 16 vCPUs (AMD EPYC, Intel Xeon).", "r²SCAN response to a field in VASP (100 atoms): 5,764 s on 16 vCPUs (AMD EPYC).", "r²SCAN+rVV10 force constants in VASP (100 atoms): 702 s on 16 vCPUs (AMD EPYC).", "r²SCAN+rVV10 elastic constants in VASP, 6 runs (100 atoms): 588 to 1,094 s each on 16 vCPUs (AMD EPYC).", "HSE06 levels in VASP, 4 runs (100 atoms): 108 to 205 s each on 16 vCPUs (AMD EPYC).", "r²SCAN optical spectrum in VASP, 4 runs (100 atoms): 517 to 646 s each on 16 vCPUs (AMD EPYC).", "r²SCAN response to a field in VASP, with no result, 3 runs: 71 to 132 s each on 16 vCPUs (AMD EPYC)."]}